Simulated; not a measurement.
{"formula": "Ca2Pt3O8", "space_group": "R-3m", "property": "surface energy and band edges", "of": {"face": "(1 0 -1 7)", "terminations": ["Ca (out of Ca2Pt), with O at 0.31 Å, O at 0.51 Å and 2 Pt at 1.05 Å beneath it as cut", "2 O, with CaPt (out of Ca2Pt) at 0.62 Å and O at 0.91 Å beneath it as cut"]}, "method": {"name": "r²SCAN on a slab", "program": "dft"}, "notes": ["The cut isn't flat, but goes round some atoms.", "The cut breaks 14.2 Ca–O (2.29 to 2.41 Å) and 3.6 Pt–O (2.03 Å) bonds per nm², for the two new faces together.", "The slab's two sides differ, so its energy and stress are their means, and any pair of numbers is in the order of the terminations.", "The slab is bare and stoichiometric. A learned potential (PET-OMat) chose its cut.", "The values leave out spin–orbit coupling.", "The remaining notes are on the crystal's structure and ground state.", "In our tests on compounds of Rh, Ir, Pd, Pt or Au with oxygen or a halogen, the gap in r²SCAN was typically 30 to 50% narrower than HSE06's, which may itself be too wide."], "caution": "Some of these results are doubtful; see the notes after them.", "values": {"mean_surface_energy_J_per_m2": null, "ionisation_energy_eV": null, "electron_affinity_eV": null}, "structure": {"cell": {"a": 6.223, "c": 15.366}, "sites": [["Ca", "6c", 0, 0, 0.3548], ["Pt", "9d", 0.5, 0, 0.5], ["O", "6c", 0, 0, 0.1045], ["O", "18h", 0.149, 0.851, 0.2377]], "relaxed_in": "r²SCAN", "starting_structure": "a measured one from the Crystallography Open Database", "slab": {"atoms": 117, "thickness_A": 18.3, "surface_cell": {"a": 6.22, "b": 13.93, "gamma": 102.9}}}, "ground_state": {"method": "r²SCAN", "program": "dft", "energy_above_hull_meV_per_atom": 0, "magnetic_order": "none"}, "notes_on_the_results": {"notes": ["As cut, the slab has an electric field inside, from a polar cut or from charge that passes between its sides, and it wasn't relaxed. Another termination of this face needn't have one. Such a field tilts a slab's levels, and makes its energy depend on its thickness. So its figures are unreliable, and none is given as a value.", "The remaining notes are on the crystal's structure and ground state.", "Learned potentials relaxed some other structures of this formula and put them higher, and DFT didn't calculate them, so one may still be lower."], "on_the_method": {"known_error": "None applies, since it gives no value."}}, "run_times": {"this_property": ["The learned potential PET-OMat, first guess at the structure, which DFT may not use (13 atoms): 10 s on 4 vCPUs (AMD EPYC).", "The learned potential PET-OMat, screening and relaxations of candidate slabs, 4 runs (at most 128 atoms): from 3.8 min (1 face) to 12 min (13 faces) on 16 vCPUs (AMD EPYC), summing to 26 min.", "r²SCAN relaxation in a fixed cell, 5 runs (cell with vacuum): from 10 s (52 atoms, 9 k-points, 2 steps) to 3.2 min (117 atoms, 18 k-points, 6 steps) on 16 vCPUs (AMD EPYC), summing to 6.1 min.", "r²SCAN single point, 5 runs: from 9 s (13 atoms, 80 k-points) to 21 s (39 atoms, 16 k-points, cell with vacuum) on 4 vCPUs (AMD EPYC), summing to 66 s.", "r²SCAN single point, 11 runs: from 13 s (52 atoms, 16 k-points, cell with vacuum) to 7.3 min (117 atoms, 36 k-points, cell with vacuum) on 16 vCPUs (AMD EPYC), summing to 22 min.", "r²SCAN single point with band energies, 2 runs (cell with vacuum): 17 s (52 atoms, 16 k-points, bands at 7 k-points) and 4.8 min (117 atoms, 36 k-points, bands at 15 k-points) on 16 vCPUs (AMD EPYC).", "r²SCAN single point with band energies, 2 runs (13 atoms, bands at 1 k-point): 6 s (50 k-points) and 7 s (108 k-points) on 4 vCPUs (AMD EPYC).", "HSE06 single point with band energies (13 atoms, 108 k-points, bands at 2 k-points): 39 s on 16 vCPUs (AMD EPYC).", "HSE06 single point, 2 runs (cell with vacuum): 22 s (39 atoms, 4 k-points) and 12 min (78 atoms, 8 k-points) on 16 vCPUs (AMD EPYC).", "Together these used 20 vCPU-hours.", "These runs were for 4 cuts of its faces together."]}}